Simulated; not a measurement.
{"formula": "EuAu3(CN)6·3H2O", "space_group": "P6_3/mcm", "property": "Mössbauer parameters", "of": {"nucleus": "151Eu"}, "method": {"name": "r²SCAN+rVV10", "program": "dft", "known_error": "In our tests its isomer shifts missed 26 measured ones by 1.3 mm/s on average, of a range of 14."}, "notes": ["The parameters are for atoms at rest. Velocities are for the γ ray of 21.54 keV. The coupling is eQVzz, for the ground level's tabulated quadrupole moment Q of +903 mb (Stone, IAEA, INDC(NDS)-0833, 2021).", "The isomer shift is against EuF₃, from the density at the nucleus by a straight line that is fitted to the measured shifts of 26 sites. It spreads the shifts of Eu(II) about half as widely again as they are measured. For Eu(III) it has held only in oxides and a fluoride. Beside Cl and Br, r²SCAN left that ion partly divalent, and its shift 4 mm/s too low. We haven't compared this nucleus's calculated couplings with measured ones.", "Spin–orbit coupling is left out, which can move the gradients at and beside Eu and Au. In our tests it moved some heavy elements' by next to nothing, and Bi's in Bi₂Se₃ by over half.", "The gradients are those of the magnetic state, whose order, uneven filling of the orbitals or slight distortion can give a site a gradient or an asymmetry that the structure's symmetry forbids.", "In a metal, Eu that is really trivalent or of intermediate valence can come out too nearly divalent, with a shift that is several mm/s too low.", "The remaining notes are on the crystal's structure and ground state.", "r²SCAN can make the volume of a compound of divalent Eu 5% too small. It also binds trivalent Eu too weakly, by about 0.6 eV for each Eu atom beyond its usual error, in our test against measurement."], "caution": "The crystal's structure or ground state is in some doubt; see the notes after the results.", "values": {"sites": {"Eu": {"isomer_shift_mm_per_s": -2.4, "quadrupole_coupling_mm_per_s": null}}}, "structure": {"cell": {"a": 6.277, "c": 19.092}, "sites": [["Eu", "2a", 0, 0, 0.25], ["Au", "6f", 0.5, 0, 0], ["C", "12k", 0.361, 0, 0.0932], ["O", "6g", 0.6173, 0, 0.25], ["N", "12k", 0.2767, 0, 0.1473], ["H", "12k", 0.4755, 0, 0.7093]], "relaxed_in": "r²SCAN+rVV10", "starting_structure": "a measured one from the Crystallography Open Database"}, "ground_state": {"method": "r²SCAN+rVV10", "program": "dft", "energy_above_hull_meV_per_atom": 274, "magnetic_order": "ferromagnetic", "kind_of_order_is_decided_in_this_method": false}, "notes_on_the_results": {"notes": ["At Eu the calculation gives a quadrupole coupling eQVzz of +5.24 mm/s, from Vzz = +4.17 along c and η = 0.25, with Vzz in 10²¹ V/m².", "No quadrupole coupling is given as a value, since the f shell isn't half full, and this calculation can't be relied on for which of its orbitals are filled.", "No hyperfine field is given, since in our tests at Eu and Gd its contact part was 3 to 8 times the whole measured field.", "The remaining notes are on the crystal's structure and ground state.", "Its volume ends 7% smaller than in the measured structure from which it began.", "Its Eu has a moment of about 6 μB, which marks it as trivalent, or nearly so. The real trivalent ion has no moment in its ground state, since its orbital moment, which is left out here, cancels its spin. r²SCAN+rVV10 also puts its one empty majority-spin 4f level at or just above the Fermi level, which closes any real gap or makes it far too narrow.", "The magnetic order is undecided, since the lowest states are too close to rank with confidence.", "A distortion to a lower symmetry shifts atoms by up to 0.02 Å, which is averaged out in the structure that is given.", "The ground state's Fermi level lies about 0.2 eV below a gap of about 1.7 eV, with 2 holes between them for every 50 atoms. A functional without exact exchange, or a high symmetry, can spread out a carrier that the real crystal traps. r²SCAN puts europium's filled 4f states too high, which often closes a gap, and then makes its magnetic order unreliable. In that functional the crystal's electrons nearly fill whole bands, so the real one may well be a semiconductor.", "r²SCAN+rVV10 can choose the wrong magnetic order in a metal."]}, "run_times": {"this_property": ["r²SCAN+rVV10 single point with electric field gradients, 2 runs (100 atoms, spin-polarised): 8.8 min (48 k-points) and 15 min (84 k-points) on 16 vCPUs (AMD EPYC)."]}}